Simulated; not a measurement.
{"material": "β-Al₀.₅In₀.₂₅Ga₁.₂₅O₃/β-Ga₂O₃ on β-Al₀.₅In₀.₂₅Ga₁.₂₅O₃(010)", "family": "junctions of β-Ga₂O₃'s alloys", "design": {"substrate": "beta-Al0.5In0.25Ga1.25O3", "face": "010", "first": "beta-Al0.5In0.25Ga1.25O3", "second": "beta-Ga2O3"}, "junction": "β-Al₀.₅In₀.₂₅Ga₁.₂₅O₃/β-Ga₂O₃ on β-Al₀.₅In₀.₂₅Ga₁.₂₅O₃(010)", "structure": "β-gallia", "substrate": "β-Al₀.₅In₀.₂₅Ga₁.₂₅O₃", "face": "(010)", "method": {"program": "dft", "version": "0.2.0 for most permittivities and relaxations of superlattices", "settings": "PAW at 520 eV. Each layer is relaxed in r²SCAN as a strained bulk crystal. Its band edges are those of a dielectric-dependent hybrid, which is PBE0 with its share of exact exchange set once to the inverse of the layer's electronic permittivity in r²SCAN. r²SCAN adds the shifts from a finer k-mesh and from spin–orbit coupling. The potentials at the atoms of an r²SCAN superlattice line up the two layers, whose middles are held while the interfaces relax, and the barriers are the mean of its two interfaces'."}, "check_against_measurements": {"summary": "The barrier for electrons was compared with 10 measured junctions of β-(Al,Ga)₂O₃ on β-Ga₂O₃ (Bhuiyan et al., 2020, 2021 and 2023; Wakabayashi et al., 2018), each a valence offset from photoemission plus measured gaps, with up to 52% Al, which was rounded to eighths. Its mean error was 0.07 eV in a value and 0.12 eV in a change between two junctions, but nine of the ten come from one laboratory and are uncertain by 0.15 to 0.2 eV, and four are on (100), which isn't offered here since its calculated value depends by up to 0.2 eV on where the alloy's cell is cut. The barrier for holes, on which the type of alignment rests, failed its check, and the face's effect, alloys with In or more Al, other substrates and the gaps are unchecked.", "properties": {"barrier for electrons": {"bar": "met", "least_change_taken_as_resolved": "0.2 eV"}}, "failed": {"barrier for holes": "an error in a change of 0.133 eV, against a bar of 0.06 and 0.125 for predicting no change"}}, "warnings": "An alloy is one small ordered cell, the interfaces are undoped, and the atoms don't vibrate. Whether a layer could be grown, or would relax its strain, separate or take another structure, is untested.", "definitions": "The barrier for electrons is the second layer's conduction edge less the first's, and that for holes is the first's valence edge less the second's. Of the four methods, the last is the result, and the only one that the check against measurements speaks of. The substrate only sets the lattice in the plane. Strain is positive under tension, against a lattice that in an alloy is interpolated linearly between calculated ones.", "barriers_from_the_first_layer_into_the_second_eV": {"r²SCAN": {"electrons": -0.228, "holes": 0.179}, "HSE06": {"electrons": -0.185, "holes": 0.18}, "dielectric-dependent hybrid": {"electrons": -0.234, "holes": 0.093}, "that hybrid with spin–orbit coupling": {"electrons": -0.234, "holes": 0.092}}, "calculated_alignment": "between straddling and staggered, as one barrier is under 0.1 eV", "layers": [{"material": "β-Al₀.₅In₀.₂₅Ga₁.₂₅O₃", "is_an_ordered_model_of_an_alloy": true, "strains_along_the_cell_vectors_in_the_plane_percent": [0.0, 0.0], "principal_strains_in_the_plane_percent": [0.0, 0.0], "strain_along_the_growth_percent": -0.26, "mean_bonds_A": {"In–O": 2.133, "Ga–O": 1.997, "Al–O": 1.956, "Ga–O in tetrahedra": 1.845}, "electronic_permittivity_r2scan": 3.59, "share_of_exact_exchange": 0.278, "orbitals_of_the_edges_r2scan": {"valence": {"O 2p": 0.983, "Ga 3d": 0.01}, "conduction": {"O 2s": 0.294, "O 2p": 0.065, "In 5s": 0.135, "Ga 4s": 0.416, "Ga 4p": 0.007, "Al 3s": 0.076}}, "gap_eV": {"r²SCAN": 3.026, "HSE06": 4.128, "dielectric-dependent hybrid": 5.133, "that hybrid with spin–orbit coupling": 5.135}, "structure_before_relaxing_A": {"symbols": ["O", "O", "O", "O", "O", "O", "O", "O", "O", "O", "O", "O", "In", "Ga", "Al", "Al", "Ga", "Ga", "Ga", "Ga"], "cell": [[5.814, 0.0, 0.0], [-2.852713, 11.989287, 0.0], [0.0, 0.0, 3.054]], "positions": [[0.168842, 1.978232, 0.0], [2.779763, 2.074147, 0.0], [0.079252, 5.946686, 0.0], [2.882035, 6.042601, 0.0], [0.181524, 9.91514, 0.0], [2.792444, 10.011055, 0.0], [4.308391, 0.047957, 1.527], [1.607881, 3.920497, 1.527], [4.218801, 4.016411, 1.527], [-1.257514, 7.972876, 1.527], [1.353406, 8.06879, 1.527], [-1.347104, 11.94133, 1.527], [3.018482, 4.076358, 0.0], [-0.057195, 7.912929, 0.0], [1.369162, 1.918286, 1.527], [1.592125, 10.071001, 1.527], [4.365386, 1.079036, 0.0], [-1.404099, 10.910251, 0.0], [0.022258, 4.915608, 1.527], [2.939029, 7.073679, 1.527]]}, "structure_after_relaxing_A": {"symbols": ["O", "O", "O", "O", "O", "O", "O", "O", "O", "O", "O", "O", "In", "Ga", "Al", "Al", "Ga", "Ga", "Ga", "Ga"], "cell": [[5.814, 0.0, 0.0], [-2.852713, 11.989287, 0.0], [0.0, 0.0, 3.045912]], "positions": [[0.172324, 1.80546, 0.0], [2.689821, 1.903911, 0.0], [0.147799, 6.020946, 0.0], [2.925461, 6.211402, 0.0], [0.210551, 9.965958, 0.0], [2.737432, 10.048423, 0.0], [4.296041, -0.041287, 1.522956], [1.470456, 3.772472, 1.522956], [4.379164, 3.9762, 1.522956], [-1.200866, 8.04563, 1.522956], [1.384068, 8.200569, 1.522956], [-1.391651, 11.920697, 1.522956], [2.981441, 4.074478, 0.0], [-0.000497, 7.982445, 0.0], [1.304822, 1.783593, 1.522956], [1.573304, 10.115586, 1.522956], [4.331467, 0.992159, 0.0], [-1.431858, 10.891404, 0.0], [0.059233, 4.983225, 1.522956], [2.974358, 7.239599, 1.522956]]}}, {"material": "β-Ga₂O₃", "is_an_ordered_model_of_an_alloy": false, "strains_along_the_cell_vectors_in_the_plane_percent": [0.09, 0.57], "principal_strains_in_the_plane_percent": [-0.04, 0.88], "strain_along_the_growth_percent": -0.29, "mean_bonds_A": {"Ga–O": 2.001, "Ga–O in tetrahedra": 1.846}, "electronic_permittivity_r2scan": 3.78, "share_of_exact_exchange": 0.265, "orbitals_of_the_edges_r2scan": {"valence": {"O 2p": 0.986, "Ga 4p": 0.006, "Ga 3d": 0.007}, "conduction": {"O 2s": 0.317, "O 2p": 0.009, "Ga 4s": 0.661, "Ga 4p": 0.013}}, "gap_eV": {"r²SCAN": 2.977, "HSE06": 4.124, "dielectric-dependent hybrid": 4.993, "that hybrid with spin–orbit coupling": 4.993}, "structure_before_relaxing_A": {"symbols": ["O", "O", "O", "O", "O", "O", "O", "O", "O", "O", "O", "O", "Ga", "Ga", "Ga", "Ga", "Ga", "Ga", "Ga", "Ga"], "cell": [[5.814, 0.0, 0.0], [-2.852713, 11.989287, 0.0], [0.0, 0.0, 3.031392]], "positions": [[0.168842, 1.978232, 0.0], [2.779763, 2.074147, 0.0], [0.079252, 5.946686, 0.0], [2.882035, 6.042601, 0.0], [0.181524, 9.91514, 0.0], [2.792444, 10.011055, 0.0], [4.308391, 0.047957, 1.515696], [1.607881, 3.920497, 1.515696], [4.218801, 4.016411, 1.515696], [-1.257514, 7.972876, 1.515696], [1.353406, 8.06879, 1.515696], [-1.347104, 11.94133, 1.515696], [3.018482, 4.076358, 0.0], [-0.057195, 7.912929, 0.0], [1.369162, 1.918286, 1.515696], [1.592125, 10.071001, 1.515696], [4.365386, 1.079036, 0.0], [-1.404099, 10.910251, 0.0], [0.022258, 4.915608, 1.515696], [2.939029, 7.073679, 1.515696]]}, "structure_after_relaxing_A": {"symbols": ["O", "O", "O", "O", "O", "O", "O", "O", "O", "O", "O", "O", "Ga", "Ga", "Ga", "Ga", "Ga", "Ga", "Ga", "Ga"], "cell": [[5.814, 0.0, 0.0], [-2.852713, 11.989287, 0.0], [0.0, 0.0, 3.030202]], "positions": [[0.165378, 1.960972, -0.0], [2.786374, 2.08169, -0.0], [0.075015, 5.95432, -0.0], [2.886272, 6.034967, 0.0], [0.174913, 9.907597, -0.0], [2.795909, 10.028315, 0.0], [4.312629, 0.040323, 1.515101], [1.601269, 3.912953, 1.515101], [4.222266, 4.033672, 1.515101], [-1.260979, 7.955615, 1.515101], [1.360018, 8.076334, 1.515101], [-1.351342, 11.948964, 1.515101], [3.008225, 4.09152, -0.0], [-0.046938, 7.897767, -0.0], [1.379418, 1.903123, 1.515101], [1.581868, 10.086164, 1.515101], [4.36685, 1.080114, 0.0], [-1.405563, 10.909173, -0.0], [0.020794, 4.91453, 1.515101], [2.940493, 7.074757, 1.515101]]}}], "superlattice": {"thicknesses_A": {"β-Al₀.₅In₀.₂₅Ga₁.₂₅O₃": 10.7, "β-Ga₂O₃": 10.6}, "atoms_held": [2, 5, 9, 12, 16, 19, 22, 25, 29, 32, 36, 39, 44, 47, 50, 53, 58, 61, 64, 67, 71, 74, 78, 81, 85, 88, 93, 96, 100, 103, 107, 110, 113, 116, 121, 124, 127, 130, 135, 138], "structure_before_relaxing_A": {"symbols": ["O", "O", "O", "O", "O", "O", "O", "O", "O", "O", "O", "O", "O", "O", "O", "O", "O", "O", "O", "O", "O", "O", "O", "O", "O", "O", "O", "O", "O", "O", "O", "O", "O", "O", "O", "O", "O", "O", "O", "O", "O", "O", "In", "In", "In", "In", "Ga", "Ga", "Ga", "Al", "Al", "Al", "Al", "Al", "Al", "Al", "Ga", "Ga", "Ga", "Ga", "Ga", "Ga", "Ga", "Ga", "Ga", "Ga", "Ga", "Ga", "Ga", "Ga", "O", "O", "O", "O", "O", "O", "O", "O", "O", "O", "O", "O", "O", "O", "O", "O", "O", "O", "O", "O", "O", "O", "O", "O", "O", "O", "O", "O", "O", "O", "O", "O", "O", "O", "O", "O", "O", "O", "O", "O", "O", "O", "Ga", "Ga", "Ga", "Ga", "Ga", "Ga", "Ga", "Ga", "Ga", "Ga", "Ga", "Ga", "Ga", "Ga", "Ga", "Ga", "Ga", "Ga", "Ga", "Ga", "Ga", "Ga", "Ga", "Ga", "Ga", "Ga", "Ga", "Ga"], "cell": [[5.814, 0.0, 0.0], [-2.852713, 11.989287, 0.0], [0.0, 0.0, 21.266399]], "positions": [[0.172324, 1.80546, 0.0], [0.172324, 1.80546, 3.045912], [0.172324, 1.80546, 6.091824], [0.172324, 1.80546, 9.137736], [2.689821, 1.903911, 3.045912], [2.689821, 1.903911, 6.091824], [2.689821, 1.903911, 9.137736], [0.147799, 6.020946, 0.0], [0.147799, 6.020946, 3.045912], [0.147799, 6.020946, 6.091824], [0.147799, 6.020946, 9.137736], [2.925461, 6.211402, 3.045912], [2.925461, 6.211402, 6.091824], [2.925461, 6.211402, 9.137736], [0.210551, 9.965958, 0.0], [0.210551, 9.965958, 3.045912], [0.210551, 9.965958, 6.091824], [0.210551, 9.965958, 9.137736], [2.737432, 10.048423, 3.045912], [2.737432, 10.048423, 6.091824], [2.737432, 10.048423, 9.137736], [1.443328, 11.948, 1.522956], [1.443328, 11.948, 4.568868], [1.443328, 11.948, 7.61478], [1.470456, 3.772472, 1.522956], [1.470456, 3.772472, 4.568868], [1.470456, 3.772472, 7.61478], [1.470456, 3.772472, 10.660692], [4.379164, 3.9762, 1.522956], [4.379164, 3.9762, 4.568868], [4.379164, 3.9762, 7.61478], [-1.200866, 8.04563, 1.522956], [-1.200866, 8.04563, 4.568868], [-1.200866, 8.04563, 7.61478], [-1.200866, 8.04563, 10.660692], [1.384068, 8.200569, 1.522956], [1.384068, 8.200569, 4.568868], [1.384068, 8.200569, 7.61478], [-1.391651, 11.920697, 1.522956], [-1.391651, 11.920697, 4.568868], [-1.391651, 11.920697, 7.61478], [-1.391651, 11.920697, 10.660692], [2.981441, 4.074478, 0.0], [2.981441, 4.074478, 3.045912], [2.981441, 4.074478, 6.091824], [2.981441, 4.074478, 9.137736], [-0.000497, 7.982445, 3.045912], [-0.000497, 7.982445, 6.091824], [-0.000497, 7.982445, 9.137736], [1.304822, 1.783593, 1.522956], [1.304822, 1.783593, 4.568868], [1.304822, 1.783593, 7.61478], [1.573304, 10.115586, 1.522956], [1.573304, 10.115586, 4.568868], [1.573304, 10.115586, 7.61478], [1.573304, 10.115586, 10.660692], [4.331467, 0.992159, 0.0], [4.331467, 0.992159, 3.045912], [4.331467, 0.992159, 6.091824], [4.331467, 0.992159, 9.137736], [-1.431858, 10.891404, 3.045912], [-1.431858, 10.891404, 6.091824], [-1.431858, 10.891404, 9.137736], [0.059233, 4.983225, 1.522956], [0.059233, 4.983225, 4.568868], [0.059233, 4.983225, 7.61478], [2.974358, 7.239599, 1.522956], [2.974358, 7.239599, 4.568868], [2.974358, 7.239599, 7.61478], [2.974358, 7.239599, 10.660692], [0.165378, 1.960972, 12.175793], [0.165378, 1.960972, 15.205995], [0.165378, 1.960972, 18.236197], [2.786374, 2.08169, 12.175793], [2.786374, 2.08169, 15.205995], [2.786374, 2.08169, 18.236197], [2.786374, 2.08169, 0.0], [0.075015, 5.95432, 12.175793], [0.075015, 5.95432, 15.205995], [0.075015, 5.95432, 18.236197], [2.886272, 6.034967, 12.175793], [2.886272, 6.034967, 15.205995], [2.886272, 6.034967, 18.236197], [2.886272, 6.034967, 0.0], [0.174913, 9.907597, 12.175793], [0.174913, 9.907597, 15.205995], [0.174913, 9.907597, 18.236197], [2.795909, 10.028315, 12.175793], [2.795909, 10.028315, 15.205995], [2.795909, 10.028315, 18.236197], [2.795909, 10.028315, 0.0], [4.312629, 0.040323, 10.660692], [4.312629, 0.040323, 13.690894], [4.312629, 0.040323, 16.721096], [4.312629, 0.040323, 19.751298], [1.601269, 3.912953, 13.690894], [1.601269, 3.912953, 16.721096], [1.601269, 3.912953, 19.751298], [4.222266, 4.033672, 10.660692], [4.222266, 4.033672, 13.690894], [4.222266, 4.033672, 16.721096], [4.222266, 4.033672, 19.751298], [-1.260979, 7.955615, 13.690894], [-1.260979, 7.955615, 16.721096], [-1.260979, 7.955615, 19.751298], [1.360018, 8.076334, 10.660692], [1.360018, 8.076334, 13.690894], [1.360018, 8.076334, 16.721096], [1.360018, 8.076334, 19.751298], [-1.351342, 11.948964, 13.690894], [-1.351342, 11.948964, 16.721096], [-1.351342, 11.948964, 19.751298], [3.008225, 4.09152, 12.175793], [3.008225, 4.09152, 15.205995], [3.008225, 4.09152, 18.236197], [-0.046938, 7.897767, 12.175793], [-0.046938, 7.897767, 15.205995], [-0.046938, 7.897767, 18.236197], [-0.046938, 7.897767, 0.0], [1.379418, 1.903123, 10.660692], [1.379418, 1.903123, 13.690894], [1.379418, 1.903123, 16.721096], [1.379418, 1.903123, 19.751298], [1.581868, 10.086164, 13.690894], [1.581868, 10.086164, 16.721096], [1.581868, 10.086164, 19.751298], [4.36685, 1.080114, 12.175793], [4.36685, 1.080114, 15.205995], [4.36685, 1.080114, 18.236197], [-1.405563, 10.909173, 12.175793], [-1.405563, 10.909173, 15.205995], [-1.405563, 10.909173, 18.236197], [-1.405563, 10.909173, 0.0], [0.020794, 4.91453, 10.660692], [0.020794, 4.91453, 13.690894], [0.020794, 4.91453, 16.721096], [0.020794, 4.91453, 19.751298], [2.940493, 7.074757, 13.690894], [2.940493, 7.074757, 16.721096], [2.940493, 7.074757, 19.751298]]}, "structure_after_relaxing_A": {"symbols": ["O", "O", "O", "O", "O", "O", "O", "O", "O", "O", "O", "O", "O", "O", "O", "O", "O", "O", "O", "O", "O", "O", "O", "O", "O", "O", "O", "O", "O", "O", "O", "O", "O", "O", "O", "O", "O", "O", "O", "O", "O", "O", "In", "In", "In", "In", "Ga", "Ga", "Ga", "Al", "Al", "Al", "Al", "Al", "Al", "Al", "Ga", "Ga", "Ga", "Ga", "Ga", "Ga", "Ga", "Ga", "Ga", "Ga", "Ga", "Ga", "Ga", "Ga", "O", "O", "O", "O", "O", "O", "O", "O", "O", "O", "O", "O", "O", "O", "O", "O", "O", "O", "O", "O", "O", "O", "O", "O", "O", "O", "O", "O", "O", "O", "O", "O", "O", "O", "O", "O", "O", "O", "O", "O", "O", "O", "Ga", "Ga", "Ga", "Ga", "Ga", "Ga", "Ga", "Ga", "Ga", "Ga", "Ga", "Ga", "Ga", "Ga", "Ga", "Ga", "Ga", "Ga", "Ga", "Ga", "Ga", "Ga", "Ga", "Ga", "Ga", "Ga", "Ga", "Ga"], "cell": [[5.814, 0.0, 0.0], [-2.852713, 11.989287, 0.0], [0.0, 0.0, 21.266399]], "positions": [[0.154522, 1.867925, 0.07228], [0.169343, 1.818255, 3.061526], [0.172324, 1.80546, 6.091824], [0.142027, 1.858897, 9.077446], [2.689302, 1.909731, 3.061314], [2.689821, 1.903911, 6.091824], [2.711062, 1.927157, 9.08286], [0.107224, 5.980907, -0.01699], [0.144731, 6.011553, 3.042914], [0.147799, 6.020946, 6.091824], [0.111594, 5.984942, 9.160807], [2.925298, 6.210235, 3.054081], [2.925461, 6.211402, 6.091824], [2.905423, 6.202661, 9.119293], [0.19503, 9.942067, 0.057002], [0.209685, 9.96435, 3.053974], [0.210551, 9.965958, 6.091824], [0.20514, 9.949967, 9.142175], [2.739577, 10.041995, 3.061598], [2.737432, 10.048423, 6.091824], [2.728734, 10.051031, 9.121451], [1.442015, 11.942773, 1.542899], [1.443328, 11.948, 4.568868], [1.436096, 11.936558, 7.60639], [1.488931, 3.784927, 1.518723], [1.470456, 3.772472, 4.568868], [1.48559, 3.783115, 7.626982], [1.542842, 3.871197, 10.760835], [4.378774, 3.969524, 1.505076], [4.379164, 3.9762, 4.568868], [4.371573, 3.986687, 7.63231], [-1.200644, 8.029079, 1.531571], [-1.200866, 8.04563, 4.568868], [-1.200461, 8.04284, 7.618813], [-1.231973, 8.000372, 10.663582], [1.374431, 8.184023, 1.539681], [1.384068, 8.200569, 4.568868], [1.377628, 8.192473, 7.613773], [-1.389779, 11.939923, 1.542547], [-1.391651, 11.920697, 4.568868], [-1.393469, 11.925457, 7.61436], [-1.372755, 11.910716, 10.647253], [3.004699, 4.088053, -0.042544], [2.988737, 4.083902, 3.038118], [2.981441, 4.074478, 6.091824], [3.004849, 4.08874, 9.187595], [3.2e-05, 7.969101, 3.049451], [-0.000497, 7.982445, 6.091824], [-0.012934, 7.950406, 9.150219], [1.322524, 1.808735, 1.561817], [1.304822, 1.783593, 4.568868], [1.319233, 1.799936, 7.590896], [1.560039, 10.102439, 1.560266], [1.573304, 10.115586, 4.568868], [1.568379, 10.103302, 7.604972], [1.5602, 10.097738, 10.628757], [4.34011, 1.009095, 0.042167], [4.332206, 1.000513, 3.056422], [4.331467, 0.992159, 6.091824], [4.332035, 0.984407, 9.118966], [-1.432894, 10.888968, 3.052045], [-1.431858, 10.891404, 6.091824], [-1.434747, 10.878529, 9.124017], [0.064351, 4.96989, 1.521018], [0.059233, 4.983225, 4.568868], [0.06487, 4.976362, 7.616612], [2.96986, 7.240838, 1.53422], [2.974358, 7.239599, 4.568868], [2.973142, 7.238962, 7.611689], [2.950404, 7.166049, 10.676677], [0.149198, 1.898679, 12.170585], [0.165378, 1.960972, 15.205995], [0.163976, 1.915237, 18.236765], [2.773197, 2.055342, 12.176153], [2.786374, 2.08169, 15.205995], [2.772655, 2.063853, 18.240534], [2.711013, 1.930207, 0.069407], [0.100115, 6.006952, 12.202807], [0.075015, 5.95432, 15.205995], [0.097584, 5.997254, 18.207916], [2.891487, 6.056395, 12.155431], [2.886272, 6.034967, 15.205995], [2.893944, 6.052009, 18.255902], [2.908705, 6.197642, 0.031567], [0.189818, 9.929199, 12.132894], [0.174913, 9.907597, 15.205995], [0.17942, 9.919174, 18.228293], [2.754843, 10.034815, 12.105631], [2.795909, 10.028315, 15.205995], [2.793296, 10.015352, 18.246263], [2.762945, 10.033611, 0.085725], [4.299039, -0.027675, 10.657366], [4.304953, 0.030998, 13.697185], [4.312629, 0.040323, 16.721096], [4.30694, 0.030563, 19.754476], [1.596036, 3.909261, 13.696986], [1.601269, 3.912953, 16.721096], [1.545885, 3.874087, 19.655027], [4.300035, 4.007502, 10.820985], [4.225994, 4.043952, 13.715987], [4.222266, 4.033672, 16.721096], [4.303261, 4.001038, 19.598222], [-1.266086, 7.97858, 13.691951], [-1.260979, 7.955615, 16.721096], [-1.237164, 8.006722, 19.750183], [1.376197, 8.164299, 10.655104], [1.365558, 8.089996, 13.690911], [1.360018, 8.076334, 16.721096], [1.360669, 8.115468, 19.75633], [-1.362662, 11.923434, 13.678364], [-1.351342, 11.948964, 16.721096], [-1.375037, 11.902273, 19.764581], [2.997084, 4.076911, 12.230668], [3.008225, 4.09152, 15.205995], [2.995569, 4.080868, 18.192813], [-0.034402, 7.941654, 12.185185], [-0.046938, 7.897767, 15.205995], [-0.038856, 7.931205, 18.224257], [-0.01967, 7.945541, -0.000329], [1.318665, 1.841366, 10.632571], [1.370138, 1.875664, 13.677506], [1.379418, 1.903123, 16.721096], [1.325983, 1.841045, 19.777362], [1.590318, 10.091812, 13.675321], [1.581868, 10.086164, 16.721096], [1.592364, 10.103628, 19.781516], [4.340184, 1.039182, 12.159711], [4.36685, 1.080114, 15.205995], [4.350412, 1.073103, 18.239388], [-1.426263, 10.880109, 12.16036], [-1.405563, 10.909173, 15.205995], [-1.410465, 10.900408, 18.231001], [-1.421371, 10.892617, 0.036274], [0.033942, 4.962126, 10.701616], [0.022137, 4.924895, 13.690147], [0.020794, 4.91453, 16.721096], [0.034646, 4.958586, 19.709587], [2.943408, 7.078084, 13.687782], [2.940493, 7.074757, 16.721096], [2.956768, 7.151908, 19.736253]]}}, "run_times": ["r²SCAN relaxation of a strained layer in the DFT code, 2 runs (20 atoms): 27 to 45 s each on 16 vCPUs (Intel Xeon).", "r²SCAN bands and permittivity of a strained layer in the DFT code, 2 runs (20 atoms): 126 to 193 s each on 16 vCPUs (AMD EPYC, Intel Xeon).", "r²SCAN, HSE06, dielectric-dependent hybrid and spin–orbit levels of a strained layer in the DFT code, 2 runs (20 atoms): 165 to 173 s each on 16 vCPUs (Intel Xeon).", "r²SCAN relaxation of the superlattice (140 atoms): 146 s on 16 vCPUs (AMD EPYC)."]}